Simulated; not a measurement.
{"formula": "Ta6VRu5", "space_group": "Cmmm", "property": "orbital make-up of the electronic states", "method": {"name": "r²SCAN, with Löwdin's projections of the states", "program": "our DFT code", "known_error": "In our tests on 61 crystals, our DFT code and VASP agreed within 0.05 eV on a centre and 1 point on a share nine times in ten, but another choice of orbitals often changes a share by 10 to 60% of itself, and typically moves a centre by 0.1 eV, or by 0.3 for an early metal's d and 0.7 for a metal's p."}, "notes": ["Our DFT code projects the states on free atoms' orbitals, made orthogonal by Löwdin's method, and our own script averages over energy, so counts and shares are approximate.", "A shell's centre is the mean energy of the middle 80% of its filled states, over all its element's atoms, and its marks are the means around their 10% and 90% points. Its count includes its share of the bonds, so a formally empty shell has one too.", "Energies are from the Fermi level, and states are counted down to −12 eV, or −17 for Ta 5d and V 3d. A shell may have gaps between its marks, so its centre is a mean and needn't be a level. Weight in a distant band can pull a mark far out, and the centre too.", "Densities of states are of both spins, and are converged to about 5%, except beside narrow peaks and in dips. Those at the Fermi level are averaged over about 0.1 eV, so beside a steep edge they take in its tail.", "The rest of the states lies in shells that aren't named, such as most elements' outer s, or in no orbital, as between the atoms. Most metals' empty p shells aren't projected on, so their neighbours' counts and shares take in part of that weight.", "These states are calculated without spin–orbit coupling, which would split Ta 5d."], "caution": "The crystal's structure or ground state is in some doubt; see the notes after the results.", "values": {"filled_shells": {"Ta 5d": {"electrons_per_atom": 3.8, "centre_eV": -3.49, "lower_mark_eV": -5.6, "upper_mark_eV": -1.1}, "V 3d": {"electrons_per_atom": 4.1, "centre_eV": -1.77, "lower_mark_eV": -4.2, "upper_mark_eV": -0.7}, "Ru 4d": {"electrons_per_atom": 7.3, "centre_eV": -3.78, "lower_mark_eV": -5.6, "upper_mark_eV": -1.9}}, "states_at_the_fermi_level_per_eV_per_atom": 0.66, "mean_states_per_eV_per_atom_in_ranges_from_the_fermi_level": {"−1.5 to 0 eV": 0.5, "−0.3 to 0 eV": 0.47, "0 to 0.3 eV": 1.18, "0 to 1.5 eV": 1.35}, "shares_at_the_fermi_level_percent": {"Ta 5d": 46, "Ru 4d": 43, "V 3d": 3, "the rest": 7}, "states_at_the_fermi_level_per_eV_per_atom_of_its_element": {"Ta 5d": 0.61, "V 3d": 0.27, "Ru 4d": 0.69}}, "structure": {"cell": {"a": 4.425, "b": 13.309, "c": 6.36}, "sites": [["Ta", "4k", 0, 0, 0.2443], ["Ta", "8n", 0, 0.3368, 0.2461], ["V", "2b", 0.5, 0, 0], ["Ru", "2c", 0.5, 0, 0.5], ["Ru", "4i", 0, 0.1694, 0], ["Ru", "4j", 0, 0.168, 0.5]], "relaxed_in": "r²SCAN", "starting_structure": "a calculated one from the Alexandria database"}, "ground_state": {"method": "r²SCAN", "program": "our DFT code", "energy_above_hull_meV_per_atom": 25, "magnetic_order": "ferromagnetic", "kind_of_order_is_decided_in_this_method": false}, "notes_on_the_results": {"notes": ["Within 1.5 eV of the Fermi level the density of states, per eV and atom and averaged over about 0.1 eV, is highest (1.46) at +0.90 eV. Within 1.5 eV of the Fermi level it is lowest (0.29) at −0.65 eV.", "The remaining notes are on the crystal's structure and ground state.", "The magnetic order is undecided, since the lowest states are too close to rank with confidence. DFT often gives a metal weak moments that the real one lacks, so this one's may not be real."]}, "run_times": {"this_property": ["Our DFT code, r²SCAN single point with density of states (12 atoms, 486 k-points, 2,816-point k-mesh for the density of states, spin-polarised): 2.6 min on 16 vCPUs (AMD EPYC)."]}}